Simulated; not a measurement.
{"formula": "Ru4Zn2SnGe", "space_group": "P4/mmm", "property": "relaxed structure and formation energy", "method": {"name": "r²SCAN", "program": "dft", "known_error": "On alloys and other crystals with few anions or none in our tests, it missed measured formation enthalpies by 0.05 eV per atom and volumes by 1.5% on average. Its competing phases and elements may have used any of our builds. Put on one zero, their energies agreed within 0.13 meV per atom in nine of ten, but about one magnetic run in fifty ended in another state."}, "notes": ["A learned potential took the relaxation's first steps, and DFT finished it. No distortion of lower symmetry was looked for, except any that an order of spins or orbitals brings, so the crystal may be unstable against one.", "The values with spin–orbit coupling rest on a further run, with no atom moved and the spins started along c. All the others leave it out.", "The hull is built from a list of measured and predicted phases of these elements, in the same method. Most of those were relaxed by a learned potential and then loosely by DFT, which in a few left the potential's cell as it was.", "In our tests the cohesive energies of 22 transition metals missed by 0.4 eV per atom on average, and a compound carries its elements' errors in proportion.", "The states at the Fermi level are averaged over about 0.1 eV.", "A label such as Zn1 counts that element's sites, in the structure's order.", "Our list of phases has no other structure of this formula, so none was compared.", "r²SCAN puts grey tin, the reference for Sn, about 0.1 eV per atom too far below white tin, the metal (against the real difference in Mehl et al., arXiv:2010.07168). So a metal's formation energy can be about 0.1 eV too high for each Sn atom, as our fit to measured intermetallics also finds, with a wide scatter. That changes its energy above the hull only where elemental Sn is a competing phase."], "caution": "Some of these results are doubtful; see the notes after them.", "values": {"formation_energy_eV_per_atom": -0.099, "energy_above_hull_meV_per_atom": 65, "cohesive_energy_eV_per_atom": 4.51, "band_gap_eV": 0.0, "states_at_fermi_level_per_eV_per_atom": 0.79, "unenhanced_sommerfeld_coefficient_mJ_per_K2_per_mol_of_atoms": 1.87, "density_g_per_cm3": 10.66, "volume_Å3_per_atom": 14.14, "magnetic_order": "ferromagnetic", "kind_of_order_is_decided_in_this_method": false, "net_moment_μB_per_formula_unit": 1.03, "formation_energy_with_spin_orbit_eV_per_atom": -0.097, "band_gap_with_spin_orbit_eV": 0.0, "states_at_fermi_level_with_spin_orbit_per_eV_per_atom": 0.8, "dimensions_of_bonding": 3, "is_polar": false, "nearest_neighbours_Å": {"Ru–Ge": 2.59, "Ru–Zn": 2.59, "Ru–Sn": 2.69}, "neighbours": {"Ru": "4 Zn (2 at 2.59 and 2 at 2.69 Å), 2 Ge at 2.59 Å, 2 Sn at 2.69 Å and 5 Ru (1 at 2.89 and 4 at 3.04 Å)", "Zn1": "8 Ru at 2.59 Å, 4 Ge at 3.04 Å and 2 Sn at 3.06 Å", "Zn2": "8 Ru at 2.69 Å, 4 Sn at 3.04 Å and 2 Ge at 3.06 Å", "Sn": "8 Ru at 2.69 Å and 6 Zn (4 at 3.04 and 2 at 3.06 Å)", "Ge": "8 Ru at 2.59 Å and 6 Zn (4 at 3.04 and 2 at 3.06 Å)"}, "lowest_mixture_of_other_formulas": [{"formula": "Ru2Zn3Sn2", "space_group": "Pnma", "share_of_atoms": 0.438, "formation_energy_eV_per_atom": -0.186, "structure_is_from": "the Materials Project"}, {"formula": "Ru", "share_of_atoms": 0.271}, {"formula": "Ru2Ge3", "space_group": "Pbcn", "share_of_atoms": 0.208, "formation_energy_eV_per_atom": -0.326, "structure_is_from": "the Materials Project"}, {"formula": "RuZn3", "space_group": "I4/mmm", "share_of_atoms": 0.083, "formation_energy_eV_per_atom": -0.175, "structure_is_from": "the Materials Project"}], "energy_above_that_mixture_meV_per_atom": 65}, "structure": {"cell": {"a": 4.296, "c": 6.129}, "sites": [["Ru", "4i", 0, 0.5, 0.2359], ["Zn", "1a", 0, 0, 0], ["Zn", "1d", 0.5, 0.5, 0.5], ["Sn", "1b", 0, 0, 0.5], ["Ge", "1c", 0.5, 0.5, 0]], "relaxed_in": "r²SCAN", "before_relaxation": {"source": "a calculated one from the Open Quantum Materials Database", "space_group": "P4/mmm", "cell": {"a": 4.331, "c": 6.211}, "sites": [["Ru", "4i", 0, 0.5, 0.2354], ["Zn", "1a", 0, 0, 0], ["Zn", "1d", 0.5, 0.5, 0.5], ["Sn", "1b", 0, 0, 0.5], ["Ge", "1c", 0.5, 0.5, 0]]}}, "notes_on_the_results": {"notes": ["The formation energy is relative to hcp Ru, hcp Zn, grey Sn and diamond Ge.", "The magnetic order is undecided, since the lowest states are too close to rank with confidence. DFT often gives a metal weak moments that the real one lacks, so this one's may not be real."]}, "run_times": {"relaxation_and_ground_state": ["The learned potential PET-MAD, first guess at the structure, which DFT may not use (8 atoms): 19 s on 4 vCPUs (AMD EPYC).", "r²SCAN single point, 17 runs: from 12 s (8 atoms, 256 k-points, light settings) to 54 s (16 atoms, 128 k-points, spin-polarised, light settings) on 4 vCPUs (Intel Xeon), summing to 11 min.", "r²SCAN relaxation (8 atoms, 360 k-points, spin-polarised, 5 steps): 6 s on 16 vCPUs (AMD EPYC).", "r²SCAN single point with band energies (8 atoms, 768 k-points, bands at 193 k-points, spin-polarised): 8 s on 16 vCPUs (AMD EPYC).", "r²SCAN single point with density of states (8 atoms, 245 k-points, 1,960-point k-mesh for the density of states, spin-polarised): 12 s on 16 vCPUs (Intel Xeon).", "r²SCAN+SOC single point with density of states (8 atoms, 245 k-points, 1,960-point k-mesh for the density of states): 68 s on 16 vCPUs (Intel Xeon).", "Together these used 68 vCPU-minutes."]}}